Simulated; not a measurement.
{"formula": "NdPt2B", "space_group": "P6_222", "property": "relaxed structure and formation energy", "method": {"name": "r²SCAN", "program": "our DFT code", "known_error": "On compounds of trivalent lanthanides with 4f in the core in our tests, it missed measured volumes by 1.5% and five formation enthalpies by 0.1 eV per atom on average. Its competing phases and elements may have used one too. Put on one zero, their energies agreed within 0.13 meV per atom in nine of ten, but about one magnetic run in fifty ended in another state."}, "notes": ["A learned potential took the relaxation's first steps, and DFT finished it. No distortion of lower symmetry was looked for, except any that an order of spins or orbitals brings, so the crystal may be unstable against one.", "The values with spin–orbit coupling rest on a further run, with no atom moved. All the others leave it out. In our tests on six compounds, our DFT code and VASP differed by 0.01 eV per atom on average in the coupling's effect on the formation energy. The coupling's change in the states at the Fermi level is from a coarse mesh of k-points, which in our tests left it up to 0.06 per eV per atom off.", "The hull is built from a list of measured and predicted phases of these elements, in the same method. Most of those were relaxed by a learned potential and then loosely by DFT, which in a few left the potential's cell as it was.", "The states at the Fermi level are averaged over about 0.1 eV.", "The formation energy is relative to double hcp Nd, fcc Pt and α-rhombohedral B.", "Our list of phases has no other structure of this formula, so none was compared.", "Nd is calculated as trivalent, with its 4f electrons held in the core, so their moment and levels are left out. Its PAW file is pslibrary's, regenerated with an added f projector that was set by agreement with VASP.", "Holding 4f in the core leaves false steps in formation energy from one lanthanide to the next. The energy above the hull mostly cancels these steps. A frozen 4f shell overstates the lanthanides' contraction. In our r²SCAN tests against measured cells, insulators' volumes were typically 2% too large with Pr or Nd and 1 to 2% too small with Dy to Tm, against 0.5% too large with Y, La or Lu.", "Its values with spin–orbit coupling are our DFT code's without it, plus the changes that VASP finds in r²SCAN, since our DFT code can't add it with our PAW files that hold 4f electrons in the core."], "values": {"formation_energy_eV_per_atom": -1.027, "energy_above_hull_meV_per_atom": 0, "band_gap_eV": 0.0, "states_at_fermi_level_per_eV_per_atom": 0.25, "unenhanced_sommerfeld_coefficient_mJ_per_K2_per_mol_of_atoms": 0.59, "density_g_per_cm3": 13.19, "volume_Å3_per_atom": 17.16, "magnetic_order_without_4f_moments": "none", "formation_energy_with_spin_orbit_eV_per_atom": -0.998, "band_gap_with_spin_orbit_eV": 0.0, "states_at_fermi_level_with_spin_orbit_per_eV_per_atom": 0.24, "dimensions_of_bonding": 3, "is_polar": false, "nearest_neighbours_Å": {"Pt–B": 2.11, "Nd–B": 3.03}, "neighbours": {"Nd": "4 B at 3.03 Å, 10 Pt (4 at 3.09, 4 at 3.13 and 2 at 3.27 Å) and 4 Nd at 3.81 Å", "Pt": "2 B at 2.11 Å (129° apart), 3 Pt (1 at 2.91 and 2 at 3.04 Å) and 5 Nd (2 at 3.09, 2 at 3.13 and 1 at 3.27 Å)", "B": "4 Pt at 2.11 Å and 4 Nd at 3.03 Å [BPt₄Nd₄ triangular dodecahedron]"}, "lowest_mixture_of_other_formulas": [{"formula": "NdPt3B", "space_group": "P4mm", "share_of_atoms": 0.694, "formation_energy_eV_per_atom": -0.964, "structure_is_from": "the Materials Project"}, {"formula": "NdPt", "space_group": "Pnma", "share_of_atoms": 0.167, "formation_energy_eV_per_atom": -1.251, "structure_is_from": "the Materials Project"}, {"formula": "NdB4", "space_group": "P4/mbm", "share_of_atoms": 0.139, "formation_energy_eV_per_atom": -0.63, "structure_is_from": "the Materials Project"}], "energy_above_that_mixture_meV_per_atom": -62}, "measured": ["Measured at an unlisted temperature: a = 5.424 Å and c = 7.880 Å (Sologub et al., Solid State Communications, 2003; COD 1511261). The relaxed volume is 2.5% larger. In the measured cell, the relaxed fractional coordinates put every atom within 0.04 Å of its measured place.", "Measured: volume 16.73 Å³/atom (diffraction)."], "structure": {"cell": {"a": 5.448, "c": 8.009}, "sites": [["Nd", "3c", 0.5, 0, 0], ["Pt", "6i", 0.154, 0.308, 0], ["B", "3d", 0.5, 0, 0.5]], "relaxed_in": "r²SCAN", "before_relaxation": {"source": "a measured one from the Crystallography Open Database", "space_group": "P6_222", "cell": {"a": 5.424, "c": 7.88}, "sites": [["Nd", "3c", 0.5, 0, 0], ["Pt", "6i", 0.1502, 0.3004, 0], ["B", "3d", 0.5, 0, 0.5]]}}, "notes_on_the_results": {"notes": ["The relaxed crystal is itself among the listed phases, one from the Materials Project, and the Materials Project or the COD lists a sample in its space group.", "No lower state came from starting with parallel spins.", "It has no gap, as the valence and conduction bands overlap, by at least 0.54 eV.", "In VASP's r²SCAN it has no gap with spin–orbit coupling, as the valence and conduction bands overlap by at least 0.60 eV. Without it there is none, as they overlap by at least 0.54 eV. The two overlaps come from different k-points, so a change in them needn't all be the coupling's."]}, "run_times": {"relaxation_and_ground_state": ["Our DFT code, r²SCAN single point, 5 runs (12 atoms): from 16 s (245 k-points, light settings) to 30 s (486 k-points) on 4 vCPUs, summing to 1.9 min.", "Our DFT code, r²SCAN relaxation (12 atoms, 245 k-points, 5 steps): 13 s on 4 vCPUs (AMD EPYC 9R45).", "Our DFT code, r²SCAN single point with band energies, 3 runs (12 atoms, 245 k-points): from 14 s (bands at 12 k-points) to 15 s (bands at 16 k-points) on 4 vCPUs (AMD EPYC), summing to 44 s.", "Our DFT code, r²SCAN single point with band energies (12 atoms, 245 k-points, bands at 305 k-points): 27 s on 16 vCPUs (AMD EPYC)."]}}